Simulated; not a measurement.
{"formula": "YF3", "space_group": "P6_3cm", "property": "effective masses", "method": {"name": "r²SCAN without spin–orbit coupling or phonons, as the bare bands' conductivity masses, averaged over each edge's carriers at 300 K", "program": "The DFT code and BoltzTraP2 26.3.1"}, "notes": ["A carrier's mass is the harmonic mean over directions.", "The distance to the next band is the least at one k-point, among the states within 0.1 eV of the edge.", "The remaining notes are on the crystal's structure and ground state.", "The gap of a halide in r²SCAN is typically 25 to 35% too narrow, by our tests."], "caution": "Some of these results are doubtful; see the notes after them.", "structure": {"cell": {"a": 6.763, "c": 6.949}, "sites": [["Y", "6c", 0.3245, 0, 0], ["F", "2a", 0, 0, 0.0734], ["F", "4b", "1/3", "2/3", 0.4561], ["F", "6c", 0.2716, 0, 0.3311], ["F", "6c", 0.3852, 0, 0.6737]], "relaxed_in": "r²SCAN", "starting_structure": "a guess, made by putting other elements into another crystal's structure, and relaxing or resizing it with learned potentials"}, "values": {"electron_mass_mₑ": 7.5, "electron_masses_by_direction_mₑ": {"in the ab plane": 13, "along c": 4.1}, "electron_density_of_states_mass_mₑ": 17, "effective_density_of_conduction_states_at_300_K_per_cm3": 1.7e+21, "conduction_bottom_at": "M", "distance_to_the_next_conduction_band_eV": 0.0, "hole_mass_mₑ": 7.3, "hole_masses_by_direction_mₑ": {"in the ab plane": 20, "along c": 3.2}, "hole_density_of_states_mass_mₑ": 6.6, "effective_density_of_valence_states_at_300_K_per_cm3": 4.2e+20, "valence_top_at": "Γ", "distance_to_the_next_valence_band_eV": 0.11}, "ground_state": {"method": "r²SCAN", "program": "dft", "energy_above_hull_meV_per_atom": 29, "magnetic_order": "none"}, "notes_on_the_results": {"notes": ["The remaining notes are on the crystal's structure and ground state.", "The crystal lies 29 meV per atom above another structure of this formula, a measured one (COD 4124705) in space group Pnma."], "on_the_method": {"known_error": "We have no test on bands as narrow as its electrons' and holes', whose masses depend strongly on the functional, and whose real carriers often hop as small polarons."}}, "run_times": {"this_property": ["r²SCAN single point with band energies, 5 runs (24 atoms, 4×4×4 k-mesh): from 9 s (bands at 28 k-points) to 55 s (bands at 320 k-points) on 16 vCPUs (AMD EPYC), summing to 2.6 min.", "BoltzTraP2, band interpolation and Boltzmann transport (24 atoms, 17 bands, 223 irreducible k-points): 7 s on 4 vCPUs (AMD EPYC).", "Together these used 42 vCPU-minutes."]}}